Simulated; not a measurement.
{"film": "amorphous In–Ga–Zn oxide (In:Ga:Zn = 2:1:1)", "defect": "one H in an oxygen vacancy", "method": "Plane-wave PAW DFT in VASP 6.6.1, with the potentials In_d, Ga_d_GW, Zn, O and H, at 450 eV, in a periodic amorphous cell of about 72 metal atoms, made self-consistent at the one k-point (¼, ¼, ¼). Each run begins with a rough one in PBEsol, which in a charged cell gives a BRMIX warning, as it starts from neutral atoms. Every run is a single point at a structure that r²SCAN relaxed in our DFT code, in a cell that a learned potential had quenched. A defect's structure is a minimum from a search about one site. It needn't be the lowest there, nor its charge the stable one. The cell has one defect for about 100 O, and a uniform background cancels any charge. Its O are matched to the perfect film's by the least movement, which also names any vacant site, and a distance from the defect is from the nearest of that site and its H. r²SCAN and LAK are meta-GGAs, and HSE06 is a screened hybrid. A shift is a core electron's binding energy, as XPS sees it, less its element's mean in the perfect cell. An initial-state shift has no hole, and is that of the depth of r²SCAN's 1s level, for the metals too. A shift with the hole comes from the cost in total energy of taking an electron from one atom's O 1s, In 3d, Ga 2p or Zn 2p shell and out of the cell, while the valence electrons relax, without spin, and the atoms and the other core electrons are held. That cost less the 1s level's depth is set against its mean over eight O, or two atoms of that metal, drawn at random from the perfect cell, and the difference is added to the initial-state shift. A defect's cell is aligned with the perfect one on the levels of the half of the atoms that lie furthest from the defect. The atoms described are any hydroxyl's O, the nearest metal to any H on metal and, where electrons are trapped, the nearby metal or pair of metals whose spheres gain most s electrons in r²SCAN. Beside an H, those must also match the metals that hold the electrons in our DFT code. If that leaves no O or no metal, the most changed one is added, which is that within 4 Å whose 1s level the defect moves most, up or down. In, Ga and Zn count as bonded to O within 2.65, 2.35 and 2.5 Å, and to H within 2.45, 2.2 and 2.25, and H to O within 1.3.", "film's_making": "The film is modelled by 8 cubic, periodic and stoichiometric cells of 171 atoms, with no surface and no hydrogen of their own. A learned potential cooled each from a melt, at 10 K/ps from 1,900 to 700 K, at no pressure. r²SCAN relaxed the cells to zero pressure, though a cube keeps a shear stress of about 1 GPa, and aged them: it put a vacancy (neutral, and +2) or a proton at each O, or a hydride beside each metal atom, relaxed, undid that and relaxed again, and kept any form that was over 0.04 eV lower with no O–O or metal–metal bond. A wider search can still find lower ones. A sputtered or ALD film isn't made so, and its structure may differ.", "known_errors": "An initial-state shift can have the wrong sign beside a defect: in our first 450 or so defects, r²SCAN's hole added 0.4 to 1.0 eV at a hydroxyl, and took 0.3 to 1.0 eV from a metal with trapped electrons, 0.2 ± 0.1 from a hydride's metal and 0.1 ± 0.2 from an O beside a vacancy. Beside a charged defect that was alone, with no free carriers, the shifts would be roughly 0.2 eV higher for each positive charge and lower for each negative one, which can be 100% of them, and that isn't added. The few drawn atoms leave the zero of the shifts with a hole unsure by about 0.04 eV, or 8% of a shift of 0.5 eV. In five defects' cells, a cutoff of 600 eV or four k-points moved r²SCAN's shifts by at most 0.01 eV, or 2% of their mean size. Between gases, such shifts were within about 5% of those of PySCF with all electrons, though each metal had only two or three gases. No larger cell was tried, and no second code has repeated a film.", "lab_check": "Against hydroxyls' measured O 1s shifts in eight crystalline hydroxides and oxyhydroxides, r²SCAN's were 14% (0.16 eV) off on average, mostly too small, which passes our bar of 25%. LAK's and HSE06's were 12% off. In amorphous InGaZnO₄, ZnGa₂O₄ and ZnAl₂O₄, seven separations of O 1s from a metal's line, less the same in that metal's own oxide, were 92% (0.23 eV) off in r²SCAN, which misses that bar, though the sources themselves scatter by 0.1 to 0.3 eV. The shifts of metal–metal bonds in GaSe and InSe had the right sign and were 33% too small, but are too few for a test. No shift at a vacancy or a hydride was checked.", "series": "XPS shifts: single H atoms in oxygen vacancies in amorphous In–Ga–Zn oxide (In:Ga:Zn = 2:1:1)", "cell": {"name": "cell 7, site 160", "atoms_with_no_defect": "In36 Ga18 Zn18 O99", "side_Å": 13.11, "film's_density_g/cm³": 6.1}, "charge": "−1", "hydrogen_is": "H on metal", "metals_about_the_vacant_site_in_the_perfect_film": "Ga2Zn", "atoms_within_4_Å_of_the_defect_or_described_below,_by_their_numbers_in_this_cell,_xyz_in_Å": "the vacant site: -0.47 -0.32 -0.01; H 170: 0.00 0.00 0.00; Ga 42: 1.21 -1.06 0.25; Ga 37: -1.32 1.00 0.67; O 141: -2.34 -0.56 -0.08; Zn 65: -1.66 -2.20 0.88; O 143: 0.26 -2.66 -0.05; O 123: 0.93 1.72 -1.51; O 101: 0.27 2.13 1.25; Ga 41: -2.17 -1.14 -1.80; O 130: 1.92 -0.56 1.85; O 127: -0.71 -1.78 2.47; O 139: 2.69 -0.73 -0.85; O 145: -1.74 0.45 -2.61; O 122: -2.51 0.75 2.09; O 147: -1.96 2.43 -0.35; O 168: -0.78 -2.01 -2.67; Ga 45: 0.75 3.12 -0.36; In 5: 2.34 1.54 2.09; Zn 62: 2.68 1.09 -2.02; In 6: -0.20 1.84 -3.23; Ga 46: 0.22 -3.45 -1.92; In 22: -1.88 -0.52 3.71; In 19: -3.97 -3.15 -0.29", "about_this_form": ["This form is a minimum in r²SCAN, but not in HSE06. Relaxing it in HSE06 in our DFT code led to another structure, with a move of 1.0 Å and a formation energy about 0.2 eV lower. All values here, HSE06's included, are at r²SCAN's structure.", "A wider search in r²SCAN has since found a lower form at this site and charge.", "Its H is bonded as at charge +1, and metals nearby trap the two further electrons. Except in Ga-rich films with no In, such forms nearly always lie over their site's form at +1 in HSE06, even with the Fermi level at the conduction edge."], "atoms": [{"line": "O 1s of atom 143", "is": "the most changed O within 4 Å", "neighbours_(and_how_many_O_each_metal_has)": "Ga at 1.88 Å (3 O), Ga at 2.03 Å (5 O), Zn at 2.18 Å (3 O), In at 2.23 Å (5 O)", "from_the_defect_Å": 2.46, "in_the_perfect_film": "Ga at 1.90 Å (4 O), Ga at 2.01 Å (5 O), In at 2.15 Å (5 O), Zn at 2.27 Å (5 O)", "moved_from_there_Å": 0.2, "initial-state_shift_in_r²SCAN_eV": 0.74, "of_which_the_change_from_the_perfect_film_eV": 0.39, "shift_with_the_hole_eV": {"r²SCAN": 0.6, "LAK": 0.58, "HSE06": 0.64}}, {"line": "Ga 2p of atom 42", "is": "the nearest metal to an H on metal", "neighbours": "O at 1.82, 1.88 and 1.88 Å; H at 1.63 Å; nearest metal Zn at 3.15 Å", "from_the_defect_Å": 1.63, "in_the_perfect_film": "O at 1.83, 1.84, 1.85 and 1.90 Å; nearest metal Zn at 2.79 Å", "moved_from_there_Å": 0.09, "initial-state_shift_in_r²SCAN_eV": 0.51, "of_which_the_change_from_the_perfect_film_eV": 0.4, "shift_with_the_hole_eV": {"r²SCAN": 0.27, "LAK": 0.26, "HSE06": 0.3}}, {"line": "In 3d of atom 19", "is": "a metal with a share of the trapped electrons", "neighbours": "O at 2.10, 2.14 and 2.26 Å; nearest metal Zn at 2.76 Å", "from_the_defect_Å": 4.51, "in_the_perfect_film": "O at 2.02, 2.04, 2.11, 2.16 and 2.45 Å; nearest metal Ga at 3.09 Å", "moved_from_there_Å": 0.51, "s_electrons_gained_in_r²SCAN": 0.17, "initial-state_shift_in_r²SCAN_eV": 0.5, "of_which_the_change_from_the_perfect_film_eV": 0.26, "shift_with_the_hole_eV": {"r²SCAN": -0.15, "LAK": -0.12, "HSE06": -0.18}}], "other_atoms_within_4_Å": {"columns": "the atom (and its neighbours), its distance from the defect in Å, its initial-state shift in r²SCAN, and the change in that from the perfect film, in eV", "rows": ["Ga 37 (4 O and 1 H, was 4 O) 1.71 0.63 0.34", "O 141 (Ga2Zn, was InGaZn) 1.89 0.28 -0.11", "Zn 65 (3 O, was 5 O) 2.40 1.14 0.85", "O 123 (InGaZn) 2.47 -0.07 -0.04", "O 101 (In2Ga2) 2.49 0.70 -0.19", "Ga 41 (4 O) 2.61 0.17 0.14", "O 130 (In2Ga) 2.72 -0.15 0.05", "O 127 (In2Zn) 2.89 -0.44 0.00", "O 139 (Ga2Zn2) 2.92 0.49 0.01", "O 145 (In2Ga2, was In2Ga) 3.00 -0.17 0.15", "O 122 (In2Ga, was In2GaZn) 3.11 -0.03 -0.29", "O 147 (In2Ga) 3.14 0.19 0.17", "O 168 (Ga3) 3.17 0.35 -0.09", "Ga 45 (4 O) 3.22 -0.05 -0.03", "In 5 (5 O) 3.49 0.54 0.08", "Zn 62 (4 O) 3.53 -0.18 0.05", "In 6 (5 O) 3.72 -0.26 0.03", "Ga 46 (5 O) 3.74 0.17 0.04", "In 22 (6 O) 3.98 -0.19 0.09"]}, "initial-state_shifts_in_r²SCAN_of_the_cell's_98_O": {"mean_change_from_the_perfect_film_of_the_11_within_4_Å_eV": 0.0, "greatest_eV": {"here": 0.78, "at_the_same_sites_in_the_perfect_film": 0.89}, "number_over_+0.8_eV": {"here": 0, "at_the_same_sites_in_the_perfect_film": 2}}, "rough_addition_to_the_shifts_beside_the_defect_if_it_were_alone,_with_no_background_or_free_carriers,_as_a_point_charge_in_the_film's_calculated_static_permittivity_eV": -0.19, "mean_seconds_for_one_hole_on_16_vCPUs,_with_the_last_two_starting_from_r²SCAN's_orbitals": {"the start in PBEsol": 277, "r²SCAN": 441, "LAK": 612, "HSE06": 2536}, "run_times": ["r²SCAN ground state, with core levels and field gradients, in VASP, 2 runs (171 atoms): 637 to 644 s each on 16 vCPUs (AMD EPYC, Intel Xeon).", "single points with a core hole in r²SCAN, then LAK, then HSE06, in VASP, 3 runs (171 atoms): 3,135 to 4,448 s each on 16 vCPUs (AMD EPYC, Intel Xeon).", "LAK ground state, with core levels and field gradients, in VASP (171 atoms): 943 s on 16 vCPUs (AMD EPYC).", "HSE06 ground state, with core levels and field gradients, in VASP (171 atoms): 2,835 s on 16 vCPUs (Intel Xeon)."]}